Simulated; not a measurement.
{"formula": "La2CuZn3Al4", "space_group": "P-4m2", "property": "electric field gradients and quadrupole couplings", "method": {"name": "r²SCAN", "program": "dft", "known_error": "In our tests on 74 crystals, 83 quadrupole couplings of various elements lay typically 10% from the measured ones, and within 25% four times in five, though small ones can be far off."}, "notes": ["The gradients are for atoms at rest. Vzz is the tensor's principal value of largest size. A coupling is the size of eQVzz/h, for the isotope's tabulated quadrupole moment Q (Stone, IAEA, INDC(NDS)-0833, 2021). A site's number counts its element's sites in the structure's order."], "values": {"sites": {"La": {"Vzz_1e21_V_per_m2": 5.18, "asymmetry": 0.36, "isotope": "139La", "quadrupole_coupling_size_MHz": 25.8, "highest_NQR_line_MHz": 5.46}, "Cu": {"Vzz_1e21_V_per_m2": -2.49, "asymmetry": 0.0, "Vzz_axis": "along c", "isotope": "63Cu", "quadrupole_coupling_size_MHz": 13.3, "highest_NQR_line_MHz": 6.63}, "Zn1": {"Vzz_1e21_V_per_m2": -3.29, "asymmetry": 0.0, "isotope": "67Zn", "quadrupole_coupling_size_MHz": 9.71, "highest_NQR_line_MHz": 2.91}, "Zn2": {"Vzz_1e21_V_per_m2": 0.47, "asymmetry": 0.04, "isotope": "67Zn", "quadrupole_coupling_size_MHz": 1.37, "highest_NQR_line_MHz": 0.412}, "Al1": {"Vzz_1e21_V_per_m2": -1.9, "asymmetry": 0.0, "isotope": "27Al", "quadrupole_coupling_size_MHz": 6.72, "highest_NQR_line_MHz": 2.02}, "Al2": {"Vzz_1e21_V_per_m2": -1.81, "asymmetry": 0.0, "isotope": "27Al", "quadrupole_coupling_size_MHz": 6.41, "highest_NQR_line_MHz": 1.92}, "Al3": {"Vzz_1e21_V_per_m2": 0.63, "asymmetry": 0.33, "isotope": "27Al", "quadrupole_coupling_size_MHz": 2.25, "highest_NQR_line_MHz": 0.661}}}, "structure": {"cell": {"a": 4.3, "c": 10.608}, "sites": [["La", "2g", 0, 0.5, 0.243], ["Cu", "1a", 0, 0, 0], ["Zn", "1b", 0.5, 0.5, 0], ["Zn", "2g", 0, 0.5, 0.639], ["Al", "1c", 0.5, 0.5, 0.5], ["Al", "1d", 0, 0, 0.5], ["Al", "2g", 0, 0.5, 0.8787]], "relaxed_in": "r²SCAN", "starting_structure": "a calculated one from the Alexandria database"}, "ground_state": {"method": "r²SCAN", "program": "dft", "energy_above_hull_meV_per_atom": 30, "magnetic_order": "none"}, "notes_on_the_results": {"notes": ["By Löwdin's projections, Cu's d orbitals hold 9.71 electrons, and dxy + dx²−y² − (dxz + dyz)/2 − dz² is +0.01, with z along the axis of Vzz. These counts move charge from anions to cations, so they compare only between sites with like neighbours, and to about 0.03 electron. A positive imbalance makes Vzz more positive, but uneven p orbitals, which aren't counted, often outweigh it.", "At La, Zn1, Zn2, Al1, Al2 and Al3, a coarser mesh of k-points may change the gradient by up to a quarter, or by 0.04 × 10²¹ V/m² where it is small."]}, "run_times": {"this_property": ["r²SCAN single point with electric field gradients (10 atoms, 1,960 k-points): 24 s on 16 vCPUs (AMD EPYC).", "r²SCAN single point with electric field gradients (10 atoms, 968 k-points): 47 s on 4 vCPUs (AMD EPYC).", "r²SCAN single point (10 atoms, 432 k-points): 34 s on 4 vCPUs (AMD EPYC).", "Together these used 12 vCPU-minutes."]}}